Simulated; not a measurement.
{"formula": "C24H16Cu4N30", "space_group": "P-1", "property": "magnetic ground state among collinear orders", "method": {"name": "r²SCAN+rVV10", "program": "dft", "known_error": "On insulators without a U in our tests, it told rightly whether a magnet has a net moment or is an antiferromagnet in 124 of 135, missed measured ordered moments by 0.4 μB on average, and gave an order to 9 of 22 that really have none. Its competing phases and elements may have used any of our builds. Put on one zero, their energies agreed within 0.13 meV per atom in nine of ten, but about one magnetic run in fifty ended in another state."}, "notes": ["The moments are spins alone, and a site's is that within a sphere whose radius is about 0.4 of its atom's shortest bond.", "A label such as Cu1 counts that element's sites, in the structure's order.", "r²SCAN makes azides too stable beside N₂. So an azide can seem stable though the real one would release energy by giving off N₂.", "Without a U, the gap in r²SCAN+rVV10 of a compound with moments on an open d shell can be several times too narrow."], "caution": "Some of these results are doubtful; see the notes after them.", "structure": {"cell": {"a": 7.861, "b": 9.385, "c": 11.688, "alpha": 72.43, "beta": 84.32, "gamma": 75.16}, "sites": [["Cu", "2i", 0.0339, 0.0494, 0.3639], ["Cu", "2i", 0.3278, 0.9263, 0.8165], ["C", "2i", 0.0257, 0.1126, 0.8971], ["C", "2i", 0.0334, 0.3769, 0.7551], ["C", "2i", 0.085, 0.2172, 0.7881], ["C", "2i", 0.1012, 0.4598, 0.6488], ["C", "2i", 0.1311, 0.8667, 0.0342], ["C", "2i", 0.2193, 0.3816, 0.5791], ["C", "2i", 0.2722, 0.2222, 0.6208], ["C", "2i", 0.2954, 0.7449, 0.0587], ["C", "2i", 0.3492, 0.6488, 0.1718], ["C", "2i", 0.3664, 0.432, 0.9136], ["C", "2i", 0.4298, 0.3371, 0.0244], ["C", "2i", 0.4794, 0.4405, 0.8143], ["N", "2i", 0.0284, 0.7417, 0.8555], ["N", "2i", 0.0397, 0.3158, 0.0567], ["N", "2i", 0.1075, 0.7978, 0.7676], ["N", "2i", 0.15, 0.9076, 0.5142], ["N", "2i", 0.146, 0.9797, 0.9342], ["N", "2i", 0.1915, 0.9332, 0.2676], ["N", "2i", 0.2083, 0.1427, 0.7231], ["N", "2i", 0.2288, 0.2449, 0.325], ["N", "2i", 0.2656, 0.7934, 0.5205], ["N", "2i", 0.3092, 0.9681, 0.2017], ["N", "2i", 0.3772, 0.686, 0.5252], ["N", "2i", 0.3774, 0.185, 0.3191], ["N", "2i", 0.4062, 0.7486, 0.9619], ["N", "2i", 0.4247, 0.9915, 0.1345], ["N", "2i", 0.4711, 0.8782, 0.6815], ["H", "2i", 0.055, 0.5641, 0.1878], ["H", "2i", 0.061, 0.5843, 0.6223], ["H", "2i", 0.2301, 0.4945, 0.9078], ["H", "2i", 0.2758, 0.4415, 0.4962], ["H", "2i", 0.2626, 0.6511, 0.2491], ["H", "2i", 0.3696, 0.1548, 0.5733], ["H", "2i", 0.345, 0.3275, 0.1038], ["H", "2i", 0.4349, 0.5136, 0.7261]], "relaxed_in": "r²SCAN+rVV10", "starting_structure": "a measured one from the Crystallography Open Database"}, "values": {"magnetic_order": "ferromagnetic", "kind_of_order_is_decided_in_this_method": false, "net_moment_μB_per_formula_unit": 2.0, "magnetisation_T": 0.059, "site_moments_μB": {"Cu1": 0.54, "Cu2": 0.61, "N2": 0.03, "N4": 0.05, "N5": 0.05, "N7": 0.05, "N8": 0.04, "N11": 0.04, "N13": 0.05, "N14": 0.04}, "list_of_orders": [{"order": "spins opposed in none of the Cu1–Cu1 pairs at 3.07 Å, all of the Cu1–Cu2 pairs at 3.63 Å, none of the Cu2–Cu2 pairs at 5.95 Å and all at 7.76 Å", "energy_meV_per_magnetic_atom": -0.3}, {"order": "spins opposed in none of the Cu1–Cu1 pairs at 3.07 Å, all of the Cu1–Cu2 pairs at 3.63 Å, none of the Cu2–Cu2 pairs at 5.95 Å and none at 7.76 Å", "energy_meV_per_magnetic_atom": -0.3}, {"order": "spins opposed in none of the Cu1–Cu1 pairs at 3.07 Å, all of the Cu1–Cu2 pairs at 3.63 Å, all of the Cu2–Cu2 pairs at 5.95 Å and all at 7.76 Å", "energy_meV_per_magnetic_atom": -0.2}, {"order": "parallel spins", "energy_meV_per_magnetic_atom": 0}, {"order": "spins opposed in all of the Cu1–Cu1 pairs at 3.07 Å, all of the Cu1–Cu2 pairs at 3.63 Å, none of the Cu2–Cu2 pairs at 5.95 Å and all at 7.76 Å", "energy_meV_per_magnetic_atom": 2.7}]}, "ground_state": {"method": "r²SCAN+rVV10", "program": "dft", "energy_above_hull_meV_per_atom": 385}, "notes_on_the_results": {"notes": ["The formula unit of a net moment is C12H8Cu2N15.", "By their coarse meshes of k-points, the list's energies can be several meV off.", "Its volume ends 6% smaller than in the measured structure from which it began. The calculation leaves out thermal and zero-point expansion.", "The magnetic order is undecided, since the lowest states are too close to rank with confidence. One of them has opposed spins and no net moment, and the values are for another.", "No state is clearly lower than this one, of those found from 35 collinear starts. The list's distances and energies, per Cu, are from rougher runs with fewer k-points, on the structure relaxed from parallel spins. With the full k-points, and relaxed only where that promised a gain, the best other state lies 0.3 meV per Cu lower. That is so slight that parallel spins are shown by convention. In the rougher runs, an opposed order at +2.7 meV per Cu has a gap in r²SCAN+rVV10 that is 0.13 eV wider than parallel spins'. The list leaves out further states, from −0.2 up."]}}